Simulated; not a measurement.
{"formula": "NaCrO2", "space_group": "R-3m", "property": "surface energy and band edges", "of": {"face": "(0 0 0 1)", "termination": "half a plane of Na, with O at 1.59 Å beneath it as cut"}, "method": {"name": "r²SCAN+U (U = 1 eV on Cr) on a slab, with HSE06 for the band edges that are marked so", "program": "dft"}, "notes": ["Those differ slightly, which adds to the error of any difference between the runs, and can by itself fail a check.", "The cut leaves half of one plane on each side, and a face that ends in a whole plane can have very different values.", "The cut breaks 39.1 Na–O (2.34 to 2.35 Å) bonds per nm², for the two new faces together.", "With a U, the d or f electrons at a face may have several states, and no other was sought.", "The slab is bare and stoichiometric. A learned potential (PET-OMat) chose its cut and starting positions, from which r²SCAN+U relaxed it, with its middle held.", "The remaining notes are on the crystal's structure and ground state.", "In our tests on oxides, the gap in r²SCAN with a U missed measured ones by 0.5 eV on average, and was about as often too wide as too narrow.", "r²SCAN+U can choose the wrong magnetic order, or give one to a crystal that really has none."], "caution": "Some of these results are doubtful; see the notes after them.", "structure": {"cell": {"a": 2.977, "c": 15.889}, "sites": [["Na", "3a", 0, 0, 0], ["Cr", "3b", 0, 0, 0.5], ["O", "6c", 0, 0, 0.233]], "relaxed_in": "r²SCAN+U (U = 1 eV on Cr)", "starting_structure": "a calculated one from the Materials Project", "slab": {"atoms": 48, "thickness_A": 15.9, "surface_cell": {"a": 5.17, "b": 5.94, "gamma": 90.0}}}, "values": {"surface_energy_J_per_m2": null, "ionisation_energy_eV": null, "electron_affinity_eV": null}, "ground_state": {"method": "r²SCAN+U", "program": "dft", "energy_above_hull_meV_per_atom": 0, "magnetic_order": "antiferromagnetic"}, "notes_on_the_results": {"notes": ["The slab, or the cell that it's set against, may not have kept the crystal's state of spins and orbitals, since the slab has under a quarter of that cell's gap. So its figures are unreliable, and none is given as a value.", "The remaining notes are on the crystal's structure and ground state.", "A non-collinear magnetic order, of which none was calculated, is likely to be lower.", "In its magnetic order, a distortion strains the crystal by up to 0.3% and shifts atoms by up to 0.01 Å, which is averaged out in the structure that is given."], "on_the_method": {"known_error": "None applies, since it gives no value."}}, "run_times": {"this_property": ["The learned potential PET-OMat, first guess at the structure, which DFT may not use (16 atoms): 8 s on 4 vCPUs (AMD EPYC).", "The learned potential PET-OMat, screening and relaxations of candidate slabs, 4 runs: from 34 s (at most 96 atoms, 1 face) to 3.3 min (at most 200 atoms, 3 faces) on 16 vCPUs (AMD EPYC), summing to 7.8 min.", "r²SCAN+U relaxation in a fixed cell, 8 runs (spin-polarised, cell with vacuum): from 23 s (48 atoms, 9 k-points, 5 steps) to 2.8 min (48 atoms, 49 k-points, 2 steps) on 16 vCPUs (AMD EPYC), summing to 12 min.", "r²SCAN+U single point, 10 runs (spin-polarised): from 10 s (48 atoms, 6 k-points, cell with vacuum) to 92 s (96 atoms, 15 k-points, cell with vacuum) on 16 vCPUs (AMD EPYC), summing to 8.4 min.", "r²SCAN+U single point (16 atoms, 80 k-points, spin-polarised): 15 s on 4 vCPUs (AMD EPYC).", "r²SCAN+U single point (16 atoms, 96 k-points, spin-polarised): 20 s on 4 vCPUs (Intel Xeon Platinum 8488C).", "r²SCAN+U single point (16 atoms, 1,430 k-points, spin-polarised): 23 s on 16 vCPUs (AMD EPYC).", "r²SCAN+U single point with band energies, 3 runs (spin-polarised, cell with vacuum): from 2.6 min (80 atoms, 16 k-points, bands at 29 k-points) to 3.5 min (96 atoms, 8 k-points, bands at 18 k-points) on 16 vCPUs (AMD EPYC), summing to 9.2 min.", "r²SCAN+U single point with band energies, 2 runs (16 atoms, bands at 1 k-point, spin-polarised): 9 s (36 k-points) and 12 s (48 k-points) on 4 vCPUs (AMD EPYC).", "HSE06 single point with band energies (16 atoms, 36 k-points, bands at 4 k-points, spin-polarised): 34 s on 16 vCPUs (AMD EPYC).", "HSE06 single point, 3 runs (6 k-points, spin-polarised, cell with vacuum): from 2.2 min (48 atoms) to 5.7 min (64 atoms) on 16 vCPUs (AMD EPYC), summing to 13 min.", "r²SCAN+U relaxation in a fixed cell (32 atoms, 12 k-points, spin-polarised, cell with vacuum, 4 steps): 2.2 min on 16 vCPUs (AMD EPYC).", "r²SCAN+U single point, 3 runs (spin-polarised, cell with vacuum): from 88 s (32 atoms, 16 k-points) to 16 min (48 atoms, 110 k-points) on 16 vCPUs (AMD EPYC), summing to 22 min.", "HSE06 single point (32 atoms, 16 k-points, spin-polarised, cell with vacuum): 47 min on 16 vCPUs (AMD EPYC).", "Together these used 33 vCPU-hours.", "These runs were for 4 cuts of its faces together."]}}